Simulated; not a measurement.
{"material": "CaHf₀.₂₅Ti₀.₇₅O₃/CaZr₀.₇₅Sn₀.₂₅O₃ on SrTiO₃(001)", "family": "junctions of perovskite oxides", "design": {"substrate": "SrTiO3", "face": "001", "first": "CaHf0.25Ti0.75O3", "second": "CaZr0.75Sn0.25O3"}, "junction": "CaHf₀.₂₅Ti₀.₇₅O₃/CaZr₀.₇₅Sn₀.₂₅O₃ on SrTiO₃(001)", "structure": "perovskite", "substrate": "SrTiO₃", "face": "(001)", "method": {"program": "dft", "version": "0.2.0 for most permittivities and relaxations of superlattices", "settings": "PAW at 520 eV. Each layer is relaxed in r²SCAN as a strained bulk crystal. Its band edges are those of a dielectric-dependent hybrid, which is PBE0 with its share of exact exchange set once to the inverse of the layer's electronic permittivity in r²SCAN. r²SCAN adds the shifts from a finer k-mesh and from spin–orbit coupling. The potentials at the atoms of an r²SCAN superlattice line up the two layers, whose middles are held while the interfaces relax, and the barriers are the mean of its two interfaces'."}, "check_against_measurements": {"summary": "The barrier for holes was compared with five measured junctions (Schafranek et al., 2011; Treske et al., 2015; Baniecki et al., 2017; Kim et al., 2019; Hoffmann et al., 2026), which are too few for a verdict. Two of the five are photoemission values that their authors think 0.3 and 0.4 eV too small, and two more junctions were left out since laboratories disagree. Its mean error was 0.58 eV in a value, more than the measured values' mean size of 0.34 eV, and 0.43 eV in a change between two junctions, which beats predicting no change (0.73 eV) only through one of the five. Two barriers calculated as 1.1 eV were measured as 0.16 and 0.30 eV, and one calculated as −0.54 eV as 0.15 eV. HSE06, which hadn't been chosen beforehand, did better on the same five, with 0.37 eV in a value and 0.16 eV in a change. The barrier for electrons did worse than predicting no change, with a mean error of 1.2 eV on six junctions, whose values were derived from valence offsets and gaps, or from tunnelling fits that their authors call underestimates (Kim et al., 2017 and 2019; Cho et al., 2021). Alloys and the gaps are unchecked.", "properties": {"barrier for holes": {"bar": "missed, with too few cases, an error in a change of 0.43 eV, against a bar of 0.35 and 0.73 for predicting no change, and an error in a value of 0.58 eV, against a bar of 0.17", "least_change_taken_as_resolved": "0.75 eV"}}, "failed": {"barrier for electrons": "an error in a change of 0.83 eV, against a bar of 0.13 and 0.27 for predicting no change"}}, "warnings": "An alloy is one small ordered cell, the interfaces are undoped, and the atoms don't vibrate. Whether a layer could be grown, or would relax its strain, separate or take another structure, is untested. Each bulk layer keeps a centre of inversion, so a ferroelectric is calculated unpolarised. The superlattice's free planes can polarise. In five junctions with a titanate, barring their moves in the plane changed the r²SCAN line-up by up to 0.05 eV. Relaxed in the DFT code's r²SCAN, eleven alloys' lattice constants lay from 0.1% below to 0.8% above the interpolated ones, so an alloy's strains can be out by that much. Two B cations in equal amounts are in rock-salt order, whose gap may be far from a random alloy's. The layers share an AO plane at one interface and a BO₂ plane at the other, and the barriers are the mean of the two. Those planes leave no charge even where the cations' valences differ, so any electron gas is left out.", "definitions": "The barrier for electrons is the second layer's conduction edge less the first's, and that for holes is the first's valence edge less the second's. Of the four methods, the last is the result, and the only one that the check against measurements speaks of. The substrate only sets the lattice in the plane. Strain is positive under tension, against a lattice that in an alloy is interpolated linearly between calculated ones.", "barriers_from_the_first_layer_into_the_second_eV": {"r²SCAN": {"electrons": 2.027, "holes": 0.079}, "HSE06": {"electrons": 1.906, "holes": 0.157}, "dielectric-dependent hybrid": {"electrons": 2.09, "holes": 0.448}, "that hybrid with spin–orbit coupling": {"electrons": 2.093, "holes": 0.453}}, "calculated_alignment": "straddling (type I)", "layers": [{"material": "CaHf₀.₂₅Ti₀.₇₅O₃", "is_an_ordered_model_of_an_alloy": true, "strains_along_the_cell_vectors_in_the_plane_percent": [1.15, 1.15], "principal_strains_in_the_plane_percent": [1.15, 1.15], "strain_along_the_growth_percent": -0.63, "mean_bonds_A": {"Hf–O": 2.064, "Ti–O": 1.976}, "mean_B_O_B_angles_degrees": {"in the plane": 153.3, "across the plane": 151.6}, "electronic_permittivity_r2scan": 5.2, "share_of_exact_exchange": 0.192, "orbitals_of_the_edges_r2scan": {"valence": {"O 2p": 0.99}, "conduction": {"O 2p": 0.016, "Hf 5d": 0.007, "Ti 3d": 0.976}}, "gap_eV": {"r²SCAN": 2.732, "HSE06": 3.864, "dielectric-dependent hybrid": 4.055, "that hybrid with spin–orbit coupling": 4.043}, "structure_before_relaxing_A": {"symbols": ["O", "O", "O", "O", "O", "O", "O", "O", "O", "O", "O", "O", "Hf", "Ti", "Ti", "Ti", "Ca", "Ca", "Ca", "Ca"], "cell": [[5.524, 0.0, 0.0], [0.0, 5.524, 0.0], [0.0, 0.0, 7.670031]], "positions": [[1.2429, 1.5191, -0.191751], [4.0049, 1.2429, 0.191751], [1.5191, 4.2811, -0.191751], [4.2811, 4.0049, 0.191751], [0.276199, 0.0, 1.917508], [2.485801, 2.762, 1.917508], [1.2429, 1.5191, 4.026767], [4.0049, 1.2429, 3.643264], [1.5191, 4.2811, 4.026767], [4.2811, 4.0049, 3.643264], [-0.276199, 0.0, 5.752524], [3.038199, 2.762, 5.752524], [0.0, 0.0, 0.0], [2.762, 2.762, 0.0], [0.0, 0.0, 3.835016], [2.762, 2.762, 3.835016], [2.762, 0.0, 1.917508], [0.0, 2.762, 1.917508], [2.762, 0.0, 5.752524], [0.0, 2.762, 5.752524]]}, "structure_after_relaxing_A": {"symbols": ["O", "O", "O", "O", "O", "O", "O", "O", "O", "O", "O", "O", "Hf", "Ti", "Ti", "Ti", "Ca", "Ca", "Ca", "Ca"], "cell": [[5.524, 0.0, 0.0], [0.0, 5.524, 0.0], [-0.012694, 0.034202, 7.673979]], "positions": [[1.153554, 1.708624, 7.317463], [3.838742, 1.158051, 0.34212], [1.672564, 4.400151, 7.331859], [4.357752, 3.849578, 0.356515], [0.478071, 0.147557, 1.985494], [2.303121, 2.889136, 1.933711], [1.190147, 1.58791, 4.170947], [3.952913, 1.213517, 3.51511], [1.558393, 4.344684, 4.158869], [4.32116, 3.970291, 3.503032], [5.033235, -0.113356, 5.688485], [3.208185, 2.669066, 5.740268], [0.0, -0.0, 0.0], [2.762, 2.762, -0.0], [-0.006347, 0.017101, 3.836989], [2.755653, 2.779101, 3.836989], [2.800875, -0.231242, 1.968698], [-0.046862, 2.561796, 1.983697], [2.710431, 0.265443, 5.70528], [0.034168, 2.996406, 5.690282]]}}, {"material": "CaZr₀.₇₅Sn₀.₂₅O₃", "is_an_ordered_model_of_an_alloy": true, "strains_along_the_cell_vectors_in_the_plane_percent": [-2.26, -2.26], "principal_strains_in_the_plane_percent": [-2.26, -2.26], "strain_along_the_growth_percent": 1.58, "mean_bonds_A": {"Zr–O": 2.08, "Sn–O": 2.053}, "mean_B_O_B_angles_degrees": {"in the plane": 144.3, "across the plane": 147.3}, "electronic_permittivity_r2scan": 4.14, "share_of_exact_exchange": 0.241, "orbitals_of_the_edges_r2scan": {"valence": {"O 2p": 0.986, "Zr 4p": 0.011}, "conduction": {"O 2s": 0.075, "O 2p": 0.098, "Zr 5s": 0.01, "Zr 4d": 0.571, "Sn 5s": 0.244}}, "gap_eV": {"r²SCAN": 4.838, "HSE06": 5.928, "dielectric-dependent hybrid": 6.592, "that hybrid with spin–orbit coupling": 6.589}, "structure_before_relaxing_A": {"symbols": ["O", "O", "O", "O", "O", "O", "O", "O", "O", "O", "O", "O", "Zr", "Zr", "Zr", "Sn", "Ca", "Ca", "Ca", "Ca"], "cell": [[5.524, 0.0, 0.0], [0.0, 5.524, 0.0], [0.0, 0.0, 8.103617]], "positions": [[1.2429, 1.5191, -0.202594], [4.0049, 1.2429, 0.202594], [1.5191, 4.2811, -0.202594], [4.2811, 4.0049, 0.202594], [0.276195, 0.0, 2.025904], [2.485805, 2.762, 2.025904], [1.2429, 1.5191, 4.254402], [4.0049, 1.2429, 3.849215], [1.5191, 4.2811, 4.254402], [4.2811, 4.0049, 3.849215], [-0.276195, 0.0, 6.077713], [3.038195, 2.762, 6.077713], [0.0, 0.0, 0.0], [2.762, 2.762, 0.0], [0.0, 0.0, 4.051808], [2.762, 2.762, 4.051808], [2.762, 0.0, 2.025904], [0.0, 2.762, 2.025904], [2.762, 0.0, 6.077713], [0.0, 2.762, 6.077713]]}, "structure_after_relaxing_A": {"symbols": ["O", "O", "O", "O", "O", "O", "O", "O", "O", "O", "O", "O", "Zr", "Zr", "Zr", "Sn", "Ca", "Ca", "Ca", "Ca"], "cell": [[5.524, 0.0, 0.0], [0.0, 5.524, 0.0], [0.015856, 0.025471, 8.119209]], "positions": [[1.064074, 1.734814, 7.670423], [3.813022, 1.055386, 0.456198], [1.726834, 4.494085, 7.663011], [4.475782, 3.814658, 0.448786], [0.561747, 0.210805, 2.033847], [2.203192, 2.96913, 2.044419], [1.109539, 1.693456, 4.514169], [3.837946, 1.111484, 3.620902], [1.70191, 4.437987, 4.498307], [4.430317, 3.856015, 3.60504], [4.978109, -0.185334, 6.085362], [3.336664, 2.580342, 6.07479], [0.0, 0.0, 0.0], [2.762, 2.762, 0.0], [0.007928, 0.012736, 4.059605], [2.769928, 2.774736, 4.059605], [2.822141, -0.259916, 2.056993], [-0.060495, 2.508869, 2.039322], [2.717714, 0.285388, 6.062216], [0.07635, 3.040602, 6.079887]]}}], "superlattice": {"thicknesses_A": {"CaHf₀.₂₅Ti₀.₇₅O₃": 21.1, "CaZr₀.₇₅Sn₀.₂₅O₃": 26.4}, "atoms_held": [1, 3, 6, 8, 11, 14, 17, 20, 23, 26, 29, 31, 34, 36, 39, 42, 45, 48, 51, 53, 56, 59, 63, 66, 70, 73, 76, 79, 82, 85, 89, 92, 95, 98, 102, 105, 108, 111, 115, 118], "structure_before_relaxing_A": {"symbols": ["O", "O", "O", "O", "O", "O", "O", "O", "O", "O", "O", "O", "O", "O", "O", "O", "O", "O", "O", "O", "O", "O", "O", "O", "O", "O", "O", "O", "O", "O", "O", "O", "O", "Hf", "Hf", "Hf", "Ti", "Ti", "Ti", "Ti", "Ti", "Ti", "Ti", "Ti", "Ca", "Ca", "Ca", "Ca", "Ca", "Ca", "Ca", "Ca", "Ca", "Ca", "Ca", "O", "O", "O", "O", "O", "O", "O", "O", "O", "O", "O", "O", "O", "O", "O", "O", "O", "O", "O", "O", "O", "O", "O", "O", "O", "O", "O", "O", "O", "O", "O", "O", "O", "O", "O", "O", "O", "O", "O", "Zr", "Zr", "Zr", "Zr", "Zr", "Zr", "Zr", "Zr", "Zr", "Zr", "Sn", "Sn", "Sn", "Ca", "Ca", "Ca", "Ca", "Ca", "Ca", "Ca", "Ca", "Ca", "Ca", "Ca", "Ca", "Ca"], "cell": [[5.524, 0.0, 0.0], [0.0, 5.524, 0.0], [0.016623, 0.176836, 47.490872]], "positions": [[1.182871, 1.851258, 47.134356], [1.153554, 1.708624, 7.317463], [1.14086, 1.742826, 14.991442], [3.826048, 1.192253, 8.016099], [3.813354, 1.226455, 15.690078], [1.701881, 4.542785, 47.148752], [1.672564, 4.400151, 7.331859], [1.65987, 4.434353, 15.005838], [4.345058, 3.88378, 8.030494], [4.332364, 3.917982, 15.704473], [0.478071, 0.147557, 1.985494], [0.465377, 0.181759, 9.659473], [0.452683, 0.215961, 17.333452], [2.303121, 2.889136, 1.933711], [2.290427, 2.923338, 9.60769], [2.277733, 2.95754, 17.281669], [1.190147, 1.58791, 4.170947], [1.177453, 1.622112, 11.844926], [1.164759, 1.656314, 19.518905], [3.952913, 1.213517, 3.51511], [3.940219, 1.247719, 11.189089], [3.927525, 1.281921, 18.863068], [1.558393, 4.344684, 4.158869], [1.545699, 4.378886, 11.832848], [1.533005, 4.413088, 19.506827], [4.32116, 3.970291, 3.503032], [4.308466, 4.004493, 11.177011], [4.295772, 4.038695, 18.85099], [5.033235, 5.410644, 5.688485], [5.020541, 5.444846, 13.362464], [3.208185, 2.669066, 5.740268], [3.195491, 2.703268, 13.414247], [3.182797, 2.73747, 21.088226], [-0.0, 0.0, 0.0], [5.511306, 0.034202, 7.673979], [5.498612, 0.068404, 15.347958], [2.749306, 2.796202, 7.673979], [2.736612, 2.830404, 15.347958], [5.517653, 0.017101, 3.836989], [5.504959, 0.051303, 11.510968], [5.492265, 0.085505, 19.184947], [2.755653, 2.779101, 3.836989], [2.742959, 2.813303, 11.510968], [2.730265, 2.847505, 19.184947], [2.800875, 5.292758, 1.968698], [2.788181, 5.32696, 9.642677], [2.775487, 5.361162, 17.316656], [5.477138, 2.561796, 1.983697], [5.464444, 2.595998, 9.657676], [5.45175, 2.6302, 17.331655], [2.710431, 0.265443, 5.70528], [2.697737, 0.299645, 13.379259], [0.034168, 2.996406, 5.690282], [0.021474, 3.030608, 13.364261], [0.00878, 3.06481, 21.03824], [1.017274, 1.809766, 22.684458], [1.03313, 1.835237, 30.803667], [1.048986, 1.860708, 38.922876], [3.782078, 1.155809, 23.589442], [3.797934, 1.18128, 31.708651], [3.81379, 1.206751, 39.82786], [3.813022, 1.055386, 0.456198], [1.680034, 4.569037, 22.677046], [1.69589, 4.594508, 30.796255], [1.711746, 4.619979, 38.915464], [4.444838, 3.915081, 23.58203], [4.460694, 3.940552, 31.701239], [4.47655, 3.966023, 39.820448], [4.475782, 3.814658, 0.448786], [0.530803, 0.311228, 25.167091], [0.546659, 0.336699, 33.2863], [0.562515, 0.36217, 41.405509], [2.172248, 3.069553, 25.177663], [2.188104, 3.095024, 33.296872], [2.20396, 3.120495, 41.416081], [1.078595, 1.793879, 27.647413], [1.094451, 1.81935, 35.766622], [1.110307, 1.844821, 43.885831], [3.807002, 1.211907, 26.754146], [3.822858, 1.237378, 34.873355], [3.838714, 1.262849, 42.992564], [1.670966, 4.53841, 27.631551], [1.686822, 4.563881, 35.75076], [1.702678, 4.589352, 43.869969], [4.399373, 3.956438, 26.738284], [4.415229, 3.981909, 34.857493], [4.431085, 4.00738, 42.976702], [4.931309, 5.413618, 21.099397], [4.947165, 5.439089, 29.218606], [4.963021, 5.46456, 37.337815], [4.978877, 5.490031, 45.457024], [3.30572, 2.680765, 29.208034], [3.321576, 2.706236, 37.327243], [3.337432, 2.731707, 45.446452], [5.493056, 0.100423, 23.133244], [5.508912, 0.125894, 31.252453], [5.524768, 0.151365, 39.371662], [2.731056, 2.862423, 23.133244], [2.746912, 2.887894, 31.252453], [2.762768, 2.913365, 39.371662], [2.762, 2.762, -0.0], [5.500984, 0.113159, 27.192849], [5.51684, 0.13863, 35.312058], [5.532696, 0.164101, 43.431267], [2.738984, 2.875159, 27.192849], [2.75484, 2.90063, 35.312058], [2.770696, 2.926101, 43.431267], [2.791197, 5.364507, 25.190237], [2.807053, 5.389978, 33.309446], [2.822909, 5.415449, 41.428655], [5.432561, 2.609292, 25.172566], [5.448417, 2.634763, 33.291775], [5.464273, 2.660234, 41.410984], [2.670914, 0.36034, 21.076251], [2.68677, 0.385811, 29.19546], [2.702626, 0.411282, 37.314669], [2.718482, 0.436753, 45.433878], [0.045406, 3.141025, 29.213131], [0.061262, 3.166496, 37.33234], [0.077118, 3.191967, 45.451549]]}, "structure_after_relaxing_A": {"symbols": ["O", "O", "O", "O", "O", "O", "O", "O", "O", "O", "O", "O", "O", "O", "O", "O", "O", "O", "O", "O", "O", "O", "O", "O", "O", "O", "O", "O", "O", "O", "O", "O", "O", "Hf", "Hf", "Hf", "Ti", "Ti", "Ti", "Ti", "Ti", "Ti", "Ti", "Ti", "Ca", "Ca", "Ca", "Ca", "Ca", "Ca", "Ca", "Ca", "Ca", "Ca", "Ca", "O", "O", "O", "O", "O", "O", "O", "O", "O", "O", "O", "O", "O", "O", "O", "O", "O", "O", "O", "O", "O", "O", "O", "O", "O", "O", "O", "O", "O", "O", "O", "O", "O", "O", "O", "O", "O", "O", "O", "Zr", "Zr", "Zr", "Zr", "Zr", "Zr", "Zr", "Zr", "Zr", "Zr", "Sn", "Sn", "Sn", "Ca", "Ca", "Ca", "Ca", "Ca", "Ca", "Ca", "Ca", "Ca", "Ca", "Ca", "Ca", "Ca"], "cell": [[5.524, 0.0, 0.0], [0.0, 5.524, 0.0], [0.016623, 0.176836, 47.490872]], "positions": [[1.080855, 1.82591, 47.014293], [1.153554, 1.708624, 7.317463], [1.136618, 1.743553, 15.001356], [3.826048, 1.192253, 8.016099], [3.815216, 1.224775, 15.68379], [1.688814, 4.595991, 46.999667], [1.672564, 4.400151, 7.331859], [1.662798, 4.436077, 15.012511], [4.345058, 3.88378, 8.030494], [4.329604, 3.915995, 15.700545], [0.485887, 0.17016, 1.968104], [0.465377, 0.181759, 9.659473], [0.441878, 0.182176, 17.345038], [2.27024, 2.939916, 1.987281], [2.290427, 2.923338, 9.60769], [2.28395, 2.936999, 17.278716], [1.199384, 1.631226, 4.179487], [1.177453, 1.622112, 11.844926], [1.124827, 1.632295, 19.526845], [3.924639, 1.239581, 3.525106], [3.940219, 1.247719, 11.189089], [3.921322, 1.2182, 18.864128], [1.564419, 4.399937, 4.182056], [1.545699, 4.378886, 11.832848], [1.56475, 4.381109, 19.516698], [4.362907, 3.988004, 3.514895], [4.308466, 4.004493, 11.177011], [4.290979, 3.984546, 18.863613], [5.038117, 5.436327, 5.689888], [5.020541, 5.444846, 13.362464], [3.209953, 2.684445, 5.757514], [3.195491, 2.703268, 13.414247], [3.211999, 2.683769, 21.070431], [-0.031095, -0.021349, -0.063481], [5.511306, 0.034202, 7.673979], [5.499531, 0.065243, 15.355244], [2.749306, 2.796202, 7.673979], [2.738525, 2.826767, 15.349617], [5.547983, -0.087667, 3.82204], [5.504959, 0.051303, 11.510968], [5.463246, 0.18568, 19.221812], [2.739536, 2.685637, 3.851747], [2.742959, 2.813303, 11.510968], [2.749292, 2.936133, 19.193244], [2.790462, 5.276889, 2.055122], [2.788181, 5.32696, 9.642677], [2.762603, 5.370753, 17.28807], [5.492695, 2.507378, 2.045245], [5.464444, 2.595998, 9.657676], [5.467743, 2.643481, 17.30962], [2.724188, 0.251663, 5.742555], [2.697737, 0.299645, 13.379259], [0.020944, 2.982434, 5.719876], [0.021474, 3.030608, 13.364261], [-0.006551, 3.11118, 20.997125], [0.963547, 1.889219, 22.693274], [1.03313, 1.835237, 30.803667], [1.048356, 1.8559, 38.91377], [3.804491, 1.209441, 23.580431], [3.797934, 1.18128, 31.708651], [3.814977, 1.205128, 39.820288], [3.776454, 0.989436, 0.372873], [1.730234, 4.646965, 22.692651], [1.69589, 4.594508, 30.796255], [1.710137, 4.616116, 38.90689], [4.41778, 3.972031, 23.568063], [4.460694, 3.940552, 31.701239], [4.471858, 3.964448, 39.813207], [4.513713, 3.754965, 0.373712], [0.541784, 0.329971, 25.160908], [0.546659, 0.336699, 33.2863], [0.567549, 0.357093, 41.392617], [2.158206, 3.085416, 25.17447], [2.188104, 3.095024, 33.296872], [2.190519, 3.114989, 41.399967], [1.085531, 1.796202, 27.653333], [1.094451, 1.81935, 35.766622], [1.110073, 1.827482, 43.872481], [3.812787, 1.230192, 26.737775], [3.822858, 1.237378, 34.873355], [3.842187, 1.259866, 42.95939], [1.662878, 4.54142, 27.636654], [1.686822, 4.563881, 35.75076], [1.691384, 4.571879, 43.856249], [4.39079, 3.975444, 26.720391], [4.415229, 3.981909, 34.857493], [4.416754, 4.006153, 42.944553], [5.004095, 5.447365, 21.077167], [4.94545, 5.444467, 29.214143], [4.963021, 5.46456, 37.337815], [4.963087, 5.473979, 45.430759], [3.308508, 2.685881, 29.204887], [3.321576, 2.706236, 37.327243], [3.343927, 2.717089, 45.403631], [5.521238, 0.121461, 23.140573], [5.508912, 0.125894, 31.252453], [5.524627, 0.146996, 39.365145], [2.701599, 2.879353, 23.140318], [2.746912, 2.887894, 31.252453], [2.759767, 2.909144, 39.363874], [2.782268, 2.745557, -0.064895], [5.50222, 0.125396, 27.190272], [5.51684, 0.13863, 35.312058], [5.526826, 0.151291, 43.407706], [2.737275, 2.886443, 27.188806], [2.75484, 2.90063, 35.312058], [2.764377, 2.913945, 43.403502], [2.810274, 5.379395, 25.161883], [2.807053, 5.389978, 33.309446], [2.822917, 5.406136, 41.411843], [5.409793, 2.626742, 25.142295], [5.448417, 2.634763, 33.291775], [5.45568, 2.649977, 41.396765], [2.698953, 0.343792, 20.989908], [2.684012, 0.390468, 29.193931], [2.702626, 0.411282, 37.314669], [2.697915, 0.420757, 45.425039], [0.047823, 3.145829, 29.212361], [0.061262, 3.166496, 37.33234], [0.087611, 3.174325, 45.445431]]}}, "run_times": ["r²SCAN relaxation of a strained layer in the DFT code, 4 runs (20 atoms): 32 to 75 s each on 16 vCPUs (AMD EPYC, Intel Xeon).", "r²SCAN bands and permittivity of a strained layer in the DFT code, 2 runs (20 atoms): 81 to 91 s each on 16 vCPUs (AMD EPYC).", "r²SCAN, HSE06, dielectric-dependent hybrid and spin–orbit levels of a strained layer in the DFT code, 2 runs (20 atoms): 152 to 214 s each on 16 vCPUs (AMD EPYC, Intel Xeon).", "r²SCAN relaxation of the superlattice (120 atoms): 385 s on 16 vCPUs (Intel Xeon)."]}